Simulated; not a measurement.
{"formula": "Eu3Co2H12", "space_group": "P-3m1", "property": "relaxed structure and formation energy", "method": {"name": "r²SCAN", "program": "dft", "known_error": "On compounds other than oxides and halides in our tests, it missed measured formation enthalpies by 0.06 eV per atom and volumes by 1.6% on average. Its competing phases and elements may have used any of our builds. Put on one zero, their energies agreed within 0.13 meV per atom in nine of ten, but about one magnetic run in fifty ended in another state."}, "notes": ["A learned potential took the relaxation's first steps, and DFT finished it. No distortion of lower symmetry was looked for, except any that an order of spins or orbitals brings, so the crystal may be unstable against one.", "The hull is built from a list of measured and predicted phases of these elements, in the same method. Most of those were relaxed by a learned potential and then loosely by DFT, which in a few left the potential's cell as it was.", "In our tests the cohesive energies of 22 transition metals missed by 0.4 eV per atom on average, and a compound carries its elements' errors in proportion.", "The formation energy leaves out zero-point energy, which matters with so much hydrogen.", "A label such as Eu1 counts that element's sites, in the structure's order.", "Our list of phases has no other structure of this formula, so none was compared.", "r²SCAN can make the volume of a compound of divalent Eu 5% too small.", "r²SCAN can choose the wrong magnetic order in a metal."], "caution": "Some of these results are doubtful; see the notes after them.", "values": {"formation_energy_eV_per_atom": -0.508, "energy_above_hull_meV_per_atom": 0, "cohesive_energy_eV_per_atom": 3.1, "band_gap_eV": 0.0, "states_at_fermi_level_per_eV_per_atom": 0.32, "unenhanced_sommerfeld_coefficient_mJ_per_K2_per_mol_of_atoms": 0.76, "density_g_per_cm3": 5.75, "volume_Å3_per_atom": 9.96, "magnetic_order": "ferromagnetic", "kind_of_order_is_decided_in_this_method": true, "net_moment_μB_per_formula_unit": 21.0, "dimensions_of_bonding": 3, "is_polar": false, "nearest_neighbours_Å": {"Co–H": 1.54, "Eu–H": 2.43}, "neighbours": {"Eu1": "12 H at 2.69 Å", "Eu2": "12 H (3 at 2.43, 6 at 2.45 and 3 at 2.62 Å), 4 Co (3 at 2.97 and 1 at 3.19 Å) and 3 Eu at 3.62 Å [EuH₁₂ cuboctahedron]", "Co": "6 H (3 at 1.54 and 3 at 1.55 Å) and 4 Eu (3 at 2.97 and 1 at 3.19 Å) [CoH₆ octahedron]", "H1": "1 Co at 1.55 Å and 3 Eu (2 at 2.45 and 1 at 2.62 Å)", "H2": "1 Co at 1.54 Å and 3 Eu (1 at 2.43 and 2 at 2.69 Å)"}, "lowest_mixture_of_other_formulas": [{"formula": "Eu2CoH6", "space_group": "Fm-3m", "share_of_atoms": 0.794, "formation_energy_eV_per_atom": -0.592, "structure_is_by_analogy": true}, {"formula": "H2", "share_of_atoms": 0.176}, {"formula": "Co", "share_of_atoms": 0.029}], "energy_above_that_mixture_meV_per_atom": -37}, "structure": {"cell": {"a": 4.894, "c": 8.162}, "sites": [["Eu", "1a", 0, 0, 0], ["Eu", "2d", "1/3", "2/3", 0.3614], ["Co", "2d", "1/3", "2/3", 0.7519], ["H", "6i", 0.1834, 0.8166, 0.6424], ["H", "6i", 0.4798, 0.5202, 0.8638]], "relaxed_in": "r²SCAN", "before_relaxation": {"source": "a guess, made by putting other elements into another crystal's structure, and relaxing or resizing it with learned potentials", "space_group": "P-3m1", "cell": {"a": 4.905, "c": 8.096}, "sites": [["Eu", "1a", 0, 0, 0], ["Eu", "2d", "1/3", "2/3", 0.359], ["Co", "2d", "1/3", "2/3", 0.7515], ["H", "6i", 0.1839, 0.8161, 0.6415], ["H", "6i", 0.4791, 0.5209, 0.865]]}}, "notes_on_the_results": {"notes": ["The states at the Fermi level are averaged over about 0.1 eV. Its bands overlap so little that this average may be what gives it most of them, so they and the Sommerfeld coefficient are only rough.", "Through its 12 H, Eu1 shares edges with 12 Eu and 6 Co. Through its 12 H, Eu2 shares faces with 3 Eu and 4 Co, edges with 3 Eu, and corners with 6 Eu. Through its 6 H, Co shares faces with 4 Eu, and edges with 3 Eu.", "The formation energy is relative to distorted bcc Eu (antiferromagnetic in r²SCAN), ferromagnetic fcc Co (lower in r²SCAN than its usual form) and H₂ molecules.", "The relaxed crystal is itself among the listed phases, one built by analogy with a form of Ba₃Ir₂H₁₂.", "Any gap is under 0.05 eV, as the valence and conduction bands touch or nearly do. They are at most 0.01 eV apart. r²SCAN puts europium's filled 4f states too high, which often closes a gap, and then makes its magnetic order unreliable. In that functional the crystal's electrons nearly fill whole bands, so the real one may well be a semiconductor."]}, "run_times": {"relaxation_and_ground_state": ["The learned potential PET-OMat, first guess at the structure, which DFT may not use (17 atoms): 20 s on 4 vCPUs (AMD EPYC).", "r²SCAN single point (17 atoms, 75 k-points, spin-polarised): 12 s on 4 vCPUs (Intel Xeon).", "r²SCAN single point, 16 runs (spin-polarised): from 8 s (17 atoms, 320 k-points, light settings) to 3.6 min (68 atoms, 288 k-points) on 16 vCPUs (Intel Xeon), summing to 9.8 min.", "r²SCAN relaxation (17 atoms, 288 k-points, spin-polarised, 6 steps): 17 s on 16 vCPUs (Intel Xeon).", "r²SCAN single point with band energies, 2 runs (17 atoms, 1,152 k-points, spin-polarised): 36 s (bands at 163 k-points) and 39 s (bands at 18 k-points) on 16 vCPUs (Intel Xeon).", "Together these used 3.1 vCPU-hours."]}}